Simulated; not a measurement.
{"formula": "Rh2Ga13", "space_group": "P-1", "property": "Bader charges", "method": {"name": "r²SCAN, with Bader's analysis of the density", "program": "our DFT code", "known_error": "In our tests on over 100 crystals, our DFT code's and VASP's mean charges of an element differed by 0.01 e in the median, and by about 0.3 e at most, in perchlorates, where our DFT code's match a calculation with all the electrons."}, "notes": ["Sites are numbered by element in the order of the structure's list, and are given only where an element's atoms differ by 0.05 e or more.", "A Bader charge is not an oxidation state: in a salt it's usually smaller, and in an alloy it also counts how the atoms share the space.", "Our own script averages the atoms' charges, and gives any maximum of the density on a bond between two like atoms of a non-metal or metalloid to those atoms.", "Electrons between the atoms, as in an electride, count as an atom's unless the density has a maximum there."], "structure": {"cell": {"a": 5.235, "b": 6.625, "c": 7.8, "alpha": 76.08, "beta": 83.28, "gamma": 90.37}, "sites": [["Rh", "2i", 0.212, 0.0838, 0.6914], ["Ga", "1a", 0, 0, 0], ["Ga", "2i", 0.0326, 0.207, 0.3956], ["Ga", "2i", 0.2219, 0.4643, 0.0993], ["Ga", "2i", 0.2597, 0.7811, 0.2716], ["Ga", "2i", 0.2515, 0.4341, 0.7545], ["Ga", "2i", 0.4636, 0.7808, 0.5783], ["Ga", "2i", 0.4574, 0.838, 0.9149]], "relaxed_in": "r²SCAN", "starting_structure": "a calculated one from the Alexandria database"}, "values": {"mean_charges_e": {"Rh": -0.91, "Ga": 0.14}, "charges_of_unlike_sites_e": {"Ga1": 0.33, "Ga2": 0.28, "Ga3": -0.1, "Ga4": 0.15, "Ga5": 0.18, "Ga6": 0.16, "Ga7": 0.07}, "mean_basin_volumes_Å3": {"Rh": 19.1, "Ga": 17.1}}, "ground_state": {"method": "r²SCAN", "program": "our DFT code", "energy_above_hull_meV_per_atom": 92, "magnetic_order": "none"}, "run_times": {"this_property": ["Our DFT code, r²SCAN single point with Bader charges (15 atoms, 360 k-points): 53 s on 16 vCPUs (Intel Xeon)."]}}